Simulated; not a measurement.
{"formula": "SrAgPoF", "space_group": "P4/nmm", "property": "Bader charges", "method": {"name": "r²SCAN, with Bader's analysis of the density", "program": "our DFT code", "known_error": "In our tests on over 100 crystals, our DFT code's and VASP's mean charges of an element differed by 0.01 e in the median, and by about 0.3 e at most, in perchlorates, where our DFT code's match a calculation with all the electrons."}, "notes": ["A Bader charge is not an oxidation state: in a salt it's usually smaller, and in an alloy it also counts how the atoms share the space.", "Our own script averages the atoms' charges, and gives any maximum of the density on a bond between two like atoms of a non-metal or metalloid to those atoms.", "The values leave out spin–orbit coupling.", "The remaining notes are on the crystal's structure and ground state.", "Nearly all the compounds of Po from which the hull is built are copies of like elements' compounds, so a missing competing phase is likelier than usual.", "The ground state's two gaps alone don't show whether spin–orbit coupling has inverted the bands.", "Without spin–orbit coupling, the gap in r²SCAN of a compound of Pb, Bi or Po can be far wider than the real one, as it is in PbTe and Bi₂Te₃.", "With spin–orbit coupling a gap in r²SCAN is usually too narrow, unless the bands are inverted, so it needn't be nearer the real one than the gap without."], "structure": {"origin_choice": 2, "cell": {"a": 4.394, "c": 9.935}, "sites": [["Sr", "2c", 0.25, 0.25, 0.3714], ["Ag", "2a", 0.75, 0.25, 0], ["Po", "2c", 0.25, 0.25, 0.7977], ["F", "2b", 0.75, 0.25, 0.5]], "relaxed_in": "r²SCAN", "starting_structure": "a calculated one, made by putting other elements into a structure from the Materials Project or the Crystallography Open Database, with its cell estimated from like compounds, by learned potentials and a fit to DFT's volumes"}, "values": {"mean_charges_e": {"Sr": 1.61, "Ag": 0.11, "Po": -0.83, "F": -0.89}, "mean_basin_volumes_Å3": {"Sr": 18.6, "Ag": 21.9, "Po": 40.5, "F": 14.9}}, "ground_state": {"method": "r²SCAN", "program": "our DFT code", "energy_above_hull_meV_per_atom": 15, "magnetic_order": "none"}, "run_times": {"this_property": ["Our DFT code, r²SCAN single point with Bader charges (8 atoms, 196 k-points): 23 s on 4 vCPUs (Intel Xeon)."]}}